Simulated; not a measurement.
{"formula": "Y3Sc2Al3O12", "space_group": "Ia-3d", "property": "Raman spectrum", "method": {"name": "harmonic modes at Γ, from force constants, Born charges and Raman tensors by perturbation theory in r²SCAN, with Placzek's formula for a powder's areas at 532 nm and 300 K, off resonance", "program": "The DFT code, with our own scripts for the modes, their symmetries and their areas", "known_error": "In our tests on 40 insulators, half of 110 measured Raman lines were met within 1.4%, and nine in ten within 7%; the line of largest area was the one that is measured strongest in 8 of 10 crystals (whose spectra we took from memory), and no efficiency was set against a measured one."}, "notes": ["Strongest means of largest area. Widths aren't calculated, and a narrow line may stand taller.", "Only a few kinds of bond are examined in naming a mode's motion, so it may also stretch others.", "The remaining notes are on the crystal's structure and ground state.", "The gap in r²SCAN is typically 20 to 30% too narrow, by our tests."], "structure": {"cell": {"a": 12.333}, "sites": [["Y", "24c", 0.125, 0, 0.25], ["Sc", "16a", 0, 0, 0], ["Al", "24d", 0.375, 0, 0.25], ["O", "96h", 0.0315, 0.0568, 0.6568]], "relaxed_in": "r²SCAN", "starting_structure": "a calculated one from the Materials Project"}, "values": {"lines_allowed_by_symmetry": 25, "strongest_line_cm-1": 361, "strongest_line_percent_of_area": 27, "strongest_line_efficiency_1e-9_per_cm_per_sr": 32, "total_efficiency_1e-9_per_cm_per_sr": 120, "lines": [{"frequency_cm-1": 138, "symmetry": "T2g", "area_percent_of_strongest": 2, "kinetic_energy_and_motion": "Y 94%"}, {"frequency_cm-1": 153, "symmetry": "Eg", "area_percent_of_strongest": 10, "kinetic_energy_and_motion": "Y 72%, O 15%"}, {"frequency_cm-1": 205, "symmetry": "T2g", "area_percent_of_strongest": 14, "kinetic_energy_and_motion": "Y 66%, O 29%"}, {"frequency_cm-1": 222, "symmetry": "T2g", "area_percent_of_strongest": 5, "kinetic_energy_and_motion": "O 47%, Y 27%, Al 26%; shifts AlO₄ groups"}, {"frequency_cm-1": 246, "symmetry": "T2g", "area_percent_of_strongest": 50, "kinetic_energy_and_motion": "O 64%, Al 30%; shifts AlO₄ groups"}, {"frequency_cm-1": 302, "symmetry": "T2g", "area_percent_of_strongest": 19, "kinetic_energy_and_motion": "O 73%, Al 24%"}, {"frequency_cm-1": 313, "symmetry": "Eg", "area_percent_of_strongest": 20, "kinetic_energy_and_motion": "O 75%, Y 17%"}, {"frequency_cm-1": 336, "symmetry": "T2g", "area_percent_of_strongest": 3, "kinetic_energy_and_motion": "O 57%, Al 43%; shifts AlO₄ groups"}, {"frequency_cm-1": 338, "symmetry": "Eg", "area_percent_of_strongest": 9, "kinetic_energy_and_motion": "O 83%"}, {"frequency_cm-1": 361, "symmetry": "Eg", "area_percent_of_strongest": 100, "kinetic_energy_and_motion": "O 100%; bends AlO₄ groups"}, {"frequency_cm-1": 376, "symmetry": "A1g", "area_percent_of_strongest": 64, "kinetic_energy_and_motion": "O 100%"}, {"frequency_cm-1": 404, "symmetry": "T2g", "area_percent_of_strongest": 14, "kinetic_energy_and_motion": "O 96%; turns AlO₄ groups"}, {"frequency_cm-1": 435, "symmetry": "T2g", "area_percent_of_strongest": 1, "kinetic_energy_and_motion": "O 78%, Al 21%; bends AlO₄ groups"}, {"frequency_cm-1": 444, "symmetry": "T2g", "area_percent_of_strongest": 4, "kinetic_energy_and_motion": "O 83%, Al 17%; bends AlO₄ groups"}, {"frequency_cm-1": 495, "symmetry": "Eg", "area_percent_of_strongest": 7, "kinetic_energy_and_motion": "O 95%; bends AlO₄ groups"}, {"frequency_cm-1": 529, "symmetry": "Eg", "area_percent_of_strongest": 10, "kinetic_energy_and_motion": "O 76%, Al 22%; bends AlO₄ groups"}, {"frequency_cm-1": 529, "symmetry": "T2g", "area_percent_of_strongest": 11, "kinetic_energy_and_motion": "O 96%; bends AlO₄ groups"}, {"frequency_cm-1": 536, "symmetry": "A1g", "area_percent_of_strongest": 6, "kinetic_energy_and_motion": "O 100%"}, {"frequency_cm-1": 580, "symmetry": "T2g", "area_percent_of_strongest": "<1", "kinetic_energy_and_motion": "O 83%, Al 17%; bends AlO₄ groups"}, {"frequency_cm-1": 684, "symmetry": "T2g", "area_percent_of_strongest": 3, "kinetic_energy_and_motion": "O 65%, Al 35%; stretches Al–O antisymmetrically"}, {"frequency_cm-1": 709, "symmetry": "Eg", "area_percent_of_strongest": 4, "kinetic_energy_and_motion": "O 100%; stretches Al–O symmetrically"}, {"frequency_cm-1": 713, "symmetry": "T2g", "area_percent_of_strongest": "<1", "kinetic_energy_and_motion": "O 62%, Al 38%; stretches Al–O antisymmetrically"}, {"frequency_cm-1": 752, "symmetry": "Eg", "area_percent_of_strongest": 3, "kinetic_energy_and_motion": "O 56%, Al 44%; stretches Al–O antisymmetrically"}, {"frequency_cm-1": 757, "symmetry": "A1g", "area_percent_of_strongest": 10, "kinetic_energy_and_motion": "O 100%; stretches Al–O symmetrically"}, {"frequency_cm-1": 832, "symmetry": "T2g", "area_percent_of_strongest": "<1", "kinetic_energy_and_motion": "O 65%, Al 34%; stretches Al–O antisymmetrically"}], "optical_modes_by_where_symmetry_allows_them": {"Raman": "3A1g + 8Eg + 14T2g", "infrared": "17T1u", "neither Raman nor infrared": "5A1u + 5A2g + 5A2u + 10Eu + 14T1g + 16T2u"}, "mean_electronic_permittivity": 3.66}, "ground_state": {"method": "r²SCAN", "program": "dft", "energy_above_hull_meV_per_atom": 0, "magnetic_order": "none"}, "notes_on_the_results": {"notes": ["A separate calculation of its harmonic spectrum, by frozen waves, found no imaginary mode at its own wavevectors."]}, "run_times": {"this_property": ["r²SCAN DFPT Γ-point phonons, permittivity and Born charges with their ground state (80 atoms, 3×3×3 k-mesh, further k-points of its own for the field's response): 4.4 min on 16 vCPUs (AMD EPYC).", "r²SCAN DFPT Raman tensors and χ⁽²⁾ with their ground state (80 atoms, 2×2×2 k-mesh, further k-points of its own for the field's response): 3.0 min on 16 vCPUs (AMD EPYC).", "Together these used 2.0 vCPU-hours."]}}